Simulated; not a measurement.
{"material": "amorphous SiO₂/largely crystalline HfO₂ with an oxide layer of 50% Ge and 50% Sr", "family": "dipole layers between amorphous silica and largely crystalline hafnia", "design": {"dopant": "Ge", "codopant": "Sr", "share": 50}, "added_cations_1e14_per_cm2": {"Ge": 3.63, "Sr": 3.63}, "method": "Learned potentials made this structure. NEP89 quenched the two films, and PET-MAD relaxed them, and then, with every mass set to 25 u, melted the middle of the stack at 5000 K, held it at 3200 K for 4.5 ps, cooled it to 1400 K in 9 ps and then to 100 K, and relaxed it. r²SCAN at 500 eV (PAW, Γ point, dipole correction) then relaxed it for up to 12 steps, towards 0.12 eV/Å. Atoms tagged 0 stayed where the potentials put them, and those tagged 2 moved as one body. The undoped stacks' and crystalline oxides' values were calculated beforehand in the DFT code, with the same PAW files. A threshold shift is the vacuum step of a blank, which is the same stack with a layer of HfO₂, less this stack's.", "check_against_measurements": "This method missed its check: for six elements, differences between mean shifts were 0.32 V off, where 0.25 was allowed and predicting no change gives 0.44. That supports a large change's direction, and not its size. The other quantities are unchecked. No measured shift was compared for Ge. Measured with Sr alone, in other stacks: the most negative of five caps of unknown dose (Kirsch et al., Applied Physics Letters, 2008), whose shifts were 0.25 to 0.6 V in size (Sivasubramani et al., VLSI Symposium 2007).", "limits": "There is no silicon channel, gate metal or fixed charge, and the layer was put at the interface by hand. The potentials have no explicit long-range electrostatics. PET-MAD's energies favour large dipoles more than r²SCAN's do, so it probably exaggerates differences between layers. The slab's free faces can set its gap. The melt's height is fixed by an assumed volume for each oxide, which the added thickness mostly repeats.", "note": "This is one small glass. Its step scatters from glass to glass by 0.6 to 1.2 V, depending on the layer, so only the mean of many is a prediction. A state's shares are as the DFT code divides it among the atoms, and another division would give other shares.", "zero_of_the_shifts": "The blank only adds HfO₂ to HfO₂, which should shift nothing, yet its vacuum step lies 0.26 ± 0.05 V from that of the stack with no layer, for an unknown cause. So the zero of these shifts is unsure by about that much, and those from the blank were mostly more negative than the measured ones.", "threshold_shift_of_all_cells_V": {"mean": -0.64, "standard_error": 0.074, "cells": 128, "mean_from_the_stack_with_no_layer": -0.375}, "r2SCAN": {"vacuum_step_hafnia_less_silica_eV": -2.32, "slab_gap_eV": 3.369, "highest_filled_state_shares": {"O": 0.95, "Si": 0.04, "Hf": 0.0, "Sr": 0.01, "Ge": 0.0}, "lowest_empty_state_shares": {"O": 0.53, "Si": 0.01, "Hf": 0.33, "Sr": 0.02, "Ge": 0.11}, "threshold_shift_V": 0.702, "largest_force_left_eV_per_angstrom": 0.076, "dopants": {"Ge": {"effective_coordination_number": 4.35, "oxygen_bond_angstrom": 1.798, "share_of_its_oxygens_on_Si": 0.13, "share_of_its_oxygens_on_Hf": 0.73}, "Sr": {"effective_coordination_number": 5.72, "oxygen_bond_angstrom": 2.632, "share_of_its_oxygens_on_Si": 0.52, "share_of_its_oxygens_on_Hf": 0.52}}, "Si_O_Si_bridges": 45, "oxygens_on_one_Si": 7, "O_O_bonds": 0}, "structure_from_the_learned_potentials": {"cell_angstrom": [10.5, 10.5, 29.0], "elements": "O O O O Si O Si O O O O O Si O O Si Si Si O Si Si O O O Si O Si O O Si O O O Si O O O O O Si Si O O Si O O O O O Si Si O O O O O O Si Si O Si O O O Si Si O O Si O O Si O O Hf Hf O O O O O O O O O Hf Hf O Hf O Hf Hf Hf Hf O O Hf O Hf O O O O O O O O Hf Hf O Hf Hf Hf O O O Hf O O O O O O Hf O Hf O O O O O O Hf Hf O O O Hf O O O O Hf Hf Sr O O O Sr Ge Sr Ge O O Ge Ge O O O O O O O Sr", "tags": "10110000110111101011100100001110110111110001000101110100000011100101001011211212112221121211122221221211121222221122222121121111121221211112221211111111111111111111", "positions_angstrom": [[3.8, 7.961, 10.518], [8.443, 6.073, 7.929], [6.937, 3.574, 10.996], [3.053, 0.172, 10.32], [9.724, 2.888, 8.41], [2.887, 0.908, 8.115], [4.263, 3.494, 7.083], [10.034, 6.24, 5.919], [0.704, 8.992, 10.324], [10.133, 9.18, 12.849], [4.219, 4.968, 6.416], [10.244, 6.436, 10.297], [3.507, 1.685, 9.483], [5.427, 5.82, 10.211], [1.017, 4.37, 11.572], [7.697, 0.242, 5.94], [9.79, 3.641, 13.18], [8.454, 5.959, 6.296], [7.223, 1.068, 11.546], [2.636, 4.002, 11.339], [6.429, 5.814, 14.265], [3.634, 6.554, 8.278], [2.22, 6.694, 6.113], [2.553, 2.559, 10.571], [1.938, 1.7, 7.028], [7.77, 4.581, 5.706], [6.352, 8.117, 6.2], [4.83, 7.526, 6.056], [7.938, 5.765, 10.417], [5.917, 0.356, 10.799], [4.957, 10.028, 11.854], [3.028, 2.708, 6.327], [8.906, 8.809, 9.094], [9.137, 5.692, 9.341], [8.655, 2.882, 7.223], [8.896, 2.105, 9.628], [6.422, 5.602, 12.656], [3.375, 3.718, 12.713], [0.631, 3.133, 13.948], [8.037, 2.381, 10.977], [7.491, 9.409, 8.583], [9.236, 10.458, 5.497], [0.541, 7.594, 8.014], [0.845, 8.706, 11.937], [6.641, 9.567, 5.468], [3.904, 3.24, 8.675], [10.012, 4.357, 9.045], [6.6, 9.747, 9.861], [6.643, 8.289, 7.783], [3.962, 6.457, 9.866], [6.612, 5.181, 11.089], [2.347, 9.298, 12.333], [7.672, 0.173, 7.574], [1.006, 7.083, 12.365], [0.144, 10.117, 7.781], [0.609, 8.67, 5.613], [5.844, 3.1, 6.912], [0.024, 8.908, 8.862], [0.727, 7.261, 6.414], [7.322, 1.73, 5.388], [0.289, 5.798, 11.679], [8.81, 3.38, 14.488], [2.957, 5.401, 10.54], [1.306, 0.767, 5.856], [0.179, 10.134, 6.151], [3.536, 9.443, 11.172], [0.671, 2.4, 7.829], [9.659, 5.248, 12.805], [3.73, 6.478, 6.68], [7.495, 7.1, 5.654], [5.127, 1.463, 9.96], [7.357, 3.101, 6.294], [6.979, 2.843, 17.474], [1.048, 5.46, 15.81], [7.519, 7.237, 23.184], [1.366, 3.958, 19.602], [7.506, 2.089, 19.948], [8.667, 1.988, 23.612], [5.104, 8.966, 19.93], [8.993, 3.739, 21.799], [7.73, 7.005, 17.951], [10.417, 9.083, 19.924], [3.416, 5.484, 23.609], [1.019, 3.735, 21.606], [0.98, 8.987, 23.564], [6.641, 0.31, 19.556], [0.142, 3.784, 15.881], [8.668, 8.986, 23.612], [8.887, 2.393, 18.539], [6.267, 3.74, 21.599], [6.303, 7.305, 19.442], [6.021, 3.546, 19.329], [1.353, 7.353, 19.368], [7.519, 3.738, 23.185], [3.422, 8.991, 23.608], [6.226, 8.989, 23.553], [4.858, 8.99, 22.079], [7.737, 6.702, 14.752], [10.11, 8.988, 22.09], [3.421, 1.988, 23.608], [8.758, 4.543, 16.536], [3.738, 3.738, 21.791], [2.289, 2.221, 19.147], [0.769, 0.158, 14.868], [2.476, 9.117, 19.814], [3.743, 7.238, 21.799], [6.272, 4.376, 15.042], [4.858, 1.99, 22.078], [7.522, 0.236, 23.185], [0.977, 1.989, 23.567], [10.11, 1.989, 22.091], [2.272, 3.736, 23.189], [9.107, 9.027, 18.23], [5.307, 7.7, 17.65], [8.991, 7.241, 21.794], [6.222, 5.489, 23.556], [2.272, 7.238, 23.189], [6.269, 7.236, 21.597], [1.021, 7.241, 21.605], [5.402, 5.491, 19.815], [3.742, 0.24, 21.792], [8.559, 8.899, 16.238], [2.381, 5.562, 19.206], [2.276, 0.237, 23.19], [10.355, 7.323, 17.97], [9.208, 5.581, 18.257], [9.696, 1.888, 16.559], [10.35, 1.903, 19.927], [7.972, 4.42, 19.211], [0.974, 5.492, 23.557], [7.042, 1.62, 15.265], [8.664, 5.49, 23.608], [4.855, 5.487, 22.081], [6.721, 7.944, 16.08], [6.226, 1.991, 23.552], [7.616, 8.916, 19.632], [10.397, 5.59, 19.978], [3.871, 9.116, 18.293], [0.386, 10.31, 17.783], [8.994, 0.238, 21.799], [1.02, 0.237, 21.609], [6.269, 0.237, 21.599], [1.353, 0.307, 19.538], [10.106, 5.491, 22.084], [8.855, 0.39, 13.963], [1.792, 2.335, 16.462], [4.277, 3.514, 17.87], [2.912, 0.33, 17.864], [2.661, 1.607, 13.482], [5.784, 0.678, 16.096], [10.186, 7.382, 14.794], [7.456, 3.349, 15.792], [5.617, 0.04, 17.77], [5.967, 9.627, 15.296], [0.645, 0.863, 16.395], [3.345, 2.062, 17.508], [5.066, 1.847, 19.949], [5.305, 6.726, 15.026], [2.581, 7.752, 17.71], [0.054, 3.867, 18.077], [9.215, 2.577, 12.109], [8.334, 0.43, 18.328], [4.253, 1.531, 15.918], [3.514, 5.742, 16.693]]}, "structure_after_r2SCAN": {"cell_angstrom": [10.5, 10.5, 29.0], "elements": "O O O O Si O Si O O O O O Si O O Si Si Si O Si Si O O O Si O Si O O Si O O O Si O O O O O Si Si O O Si O O O O O Si Si O O O O O O Si Si O Si O O O Si Si O O Si O O Si O O Hf Hf O O O O O O O O O Hf Hf O Hf O Hf Hf Hf Hf O O Hf O Hf O O O O O O O O Hf Hf O Hf Hf Hf O O O Hf O O O O O O Hf O Hf O O O O O O Hf Hf O O O Hf O O O O Hf Hf Sr O O O Sr Ge Sr Ge O O Ge Ge O O O O O O O Sr", "tags": "10110000110111101011100100001110110111110001000101110100000011100101001011211212112221121211122221221211121222221122222121121111121221211112221211111111111111111111", "positions_angstrom": [[3.914, 8.005, 10.49], [8.443, 6.073, 7.929], [6.984, 3.641, 10.899], [3.121, 0.203, 10.317], [9.724, 2.888, 8.41], [2.887, 0.908, 8.115], [4.263, 3.494, 7.083], [10.034, 6.24, 5.919], [0.772, 9.059, 10.28], [10.239, 9.243, 12.785], [4.219, 4.968, 6.416], [10.349, 6.49, 10.19], [3.55, 1.698, 9.472], [5.518, 5.858, 10.051], [1.088, 4.42, 11.488], [7.697, 0.242, 5.94], [9.924, 3.746, 12.988], [8.454, 5.959, 6.296], [7.254, 1.14, 11.536], [2.73, 4.072, 11.341], [6.504, 6.033, 14.083], [3.634, 6.554, 8.278], [2.22, 6.694, 6.113], [2.685, 2.582, 10.643], [1.938, 1.7, 7.028], [7.77, 4.581, 5.706], [6.352, 8.117, 6.2], [4.83, 7.526, 6.056], [8.045, 5.846, 10.418], [5.971, 0.397, 10.789], [5.02, 10.083, 11.86], [3.028, 2.708, 6.327], [8.91, 8.804, 9.106], [9.196, 5.731, 9.308], [8.655, 2.882, 7.223], [8.9, 2.07, 9.586], [6.436, 5.728, 12.507], [3.452, 3.865, 12.727], [0.739, 3.208, 13.775], [8.058, 2.432, 10.918], [7.491, 9.409, 8.583], [9.236, 10.458, 5.497], [0.541, 7.594, 8.014], [0.949, 8.764, 11.877], [6.641, 9.567, 5.468], [3.904, 3.24, 8.675], [10.012, 4.357, 9.045], [6.643, 9.759, 9.887], [6.643, 8.289, 7.783], [4.041, 6.504, 9.835], [6.676, 5.252, 10.979], [2.444, 9.323, 12.303], [7.672, 0.173, 7.574], [1.124, 7.144, 12.269], [0.144, 10.117, 7.781], [0.609, 8.67, 5.613], [5.844, 3.1, 6.912], [0.024, 8.908, 8.862], [0.727, 7.261, 6.414], [7.322, 1.73, 5.388], [0.396, 5.879, 11.573], [8.939, 3.582, 14.309], [3.053, 5.468, 10.558], [1.306, 0.767, 5.856], [0.179, 10.134, 6.151], [3.63, 9.47, 11.156], [0.671, 2.4, 7.829], [9.756, 5.36, 12.676], [3.73, 6.478, 6.68], [7.495, 7.1, 5.654], [5.181, 1.482, 9.916], [7.357, 3.101, 6.294], [7.139, 3.089, 17.24], [1.192, 5.678, 15.578], [7.696, 7.515, 22.898], [1.536, 4.236, 19.318], [7.664, 2.365, 19.69], [8.844, 2.266, 23.326], [5.252, 9.235, 19.651], [9.17, 4.017, 21.513], [7.873, 7.274, 17.68], [10.57, 9.336, 19.648], [3.594, 5.762, 23.323], [1.196, 4.013, 21.32], [1.157, 9.265, 23.278], [6.796, 0.588, 19.269], [0.287, 4.006, 15.644], [8.845, 9.264, 23.326], [9.047, 2.66, 18.292], [6.445, 4.018, 21.313], [6.45, 7.574, 19.158], [6.175, 3.826, 19.044], [1.495, 7.63, 19.064], [7.696, 4.016, 22.899], [3.6, 9.269, 23.322], [6.404, 9.267, 23.267], [5.036, 9.268, 21.792], [7.819, 6.936, 14.515], [10.288, 9.266, 21.804], [3.599, 2.266, 23.322], [8.903, 4.798, 16.304], [3.915, 4.016, 21.505], [2.464, 2.501, 18.897], [0.948, 0.36, 14.654], [2.628, 9.372, 19.537], [3.92, 7.516, 21.513], [6.378, 4.632, 14.92], [5.035, 2.268, 21.792], [7.699, 0.514, 22.899], [1.155, 2.267, 23.28], [10.287, 2.267, 21.805], [2.449, 4.014, 22.902], [9.248, 9.301, 17.963], [5.445, 7.967, 17.386], [9.168, 7.519, 21.507], [6.399, 5.766, 23.27], [2.449, 7.516, 22.903], [6.446, 7.514, 21.311], [1.198, 7.518, 21.319], [5.548, 5.767, 19.552], [3.919, 0.518, 21.506], [8.662, 9.184, 15.972], [2.538, 5.837, 18.917], [2.454, 0.515, 22.904], [10.496, 7.595, 17.658], [9.355, 5.848, 17.986], [9.853, 2.12, 16.337], [10.523, 2.167, 19.654], [8.109, 4.716, 18.947], [1.152, 5.77, 23.271], [7.16, 1.862, 15.018], [8.842, 5.768, 23.322], [5.033, 5.765, 21.794], [6.827, 8.206, 15.816], [6.403, 2.268, 23.266], [7.763, 9.184, 19.358], [10.564, 5.877, 19.694], [4.008, 9.375, 18.016], [0.551, 10.554, 17.537], [9.172, 0.516, 21.513], [1.198, 0.515, 21.323], [6.447, 0.515, 21.313], [1.529, 0.585, 19.262], [10.283, 5.769, 21.798], [8.987, 0.514, 13.826], [1.937, 2.589, 16.241], [4.433, 3.782, 17.595], [3.067, 0.598, 17.615], [2.823, 1.668, 13.314], [5.897, 0.918, 15.808], [10.266, 7.528, 14.644], [7.6, 3.579, 15.56], [5.768, 0.292, 17.488], [6.062, 9.867, 15.011], [0.81, 1.112, 16.151], [3.5, 2.331, 17.244], [5.23, 2.118, 19.66], [5.389, 6.982, 14.798], [2.716, 8.023, 17.42], [0.203, 4.13, 17.825], [9.274, 2.658, 11.991], [8.491, 0.699, 18.077], [4.363, 1.761, 15.651], [3.626, 5.994, 16.382]]}, "run_times": ["melt and quench of 2 cells with the learned potential PET-MAD, 64 runs (164 atoms): 3,518 to 6,139 s each on 4 vCPUs (AMD EPYC).", "r²SCAN relaxation, 128 runs (164 atoms): 112 to 991 s each on 16 vCPUs (AMD EPYC, Intel Xeon).", "HSE06 single point, 4 runs (164 atoms): 433 to 729 s each on 16 vCPUs (AMD EPYC, Intel Xeon)."]}